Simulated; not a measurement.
{"formula": "La3SnS6", "space_group": "Cmc2_1", "property": "Mössbauer parameters", "of": {"nucleus": "119Sn"}, "method": {"name": "r²SCAN+rVV10", "program": "dft", "known_error": "In our tests its isomer shifts missed 27 measured ones by 0.12 mm/s on average, and its splittings were typically a quarter off, and too large for tin(II)."}, "notes": ["The parameters are for atoms at rest. Velocities are for the γ ray of 23.87 keV. The splitting has the sign of eQVzz, for the excited level's tabulated quadrupole moment Q of −132 mb (Stone, IAEA, INDC(NDS)-0833, 2021).", "The isomer shift is against CaSnO₃ or SnO₂, from the density at the nucleus by a straight line that is fitted to the measured shifts of 27 sites. How well it ranks similar crystals hasn't been tested.", "Spin–orbit coupling is left out, which can move the gradients at and beside Sn. In our tests it moved some heavy elements' by next to nothing, and Bi's in Bi₂Se₃ by over half.", "Where the asymmetry is near 1, the signs and Vzz's axis say little."], "caution": "The crystal's structure or ground state is in some doubt; see the notes after the results.", "structure": {"cell": {"a": 11.147, "b": 13.753, "c": 6.921}, "sites": [["La", "4a", 0, 0.1007, 0], ["La", "8b", 0.1879, 0.3964, 0.0921], ["Sn", "4a", 0, 0.3336, 0.6041], ["S", "4a", 0, 0.2689, 0.2576], ["S", "4a", 0, 0.4905, 0.8484], ["S", "8b", 0.1602, 0.2438, 0.7861], ["S", "8b", 0.1627, 0.0256, 0.295]], "relaxed_in": "r²SCAN+rVV10", "starting_structure": "a calculated one from the Alexandria database"}, "values": {"sites": {"Sn": {"isomer_shift_mm_per_s": 2.32, "quadrupole_splitting_mm_per_s": -0.39, "Vzz_1e21_V_per_m2": 4.09, "asymmetry": 0.94, "Vzz_axis": "along a"}}}, "ground_state": {"method": "r²SCAN+rVV10", "program": "dft", "energy_above_hull_meV_per_atom": 76, "magnetic_order": "none"}, "notes_on_the_results": {"notes": ["By Löwdin's projections, Sn's valence shell holds 1.48 s and 1.89 p electrons, of which the p orbital along the axis of Vzz holds 0.58 electrons, and the two across it 0.65 each on average. These counts move charge from anions to cations, so they compare only between sites with like neighbours, and to about 0.03 electron. In our tests an imbalance of under 0.2 electron followed the gradient poorly. In a few test crystals an s electron was worth about +3.6 mm/s of shift, and a p electron −0.4.", "The remaining notes are on the crystal's structure and ground state.", "The ground state's bands, in r²SCAN+rVV10, touch or overlap only slightly, and that functional can close a real gap."]}, "run_times": {"this_property": ["r²SCAN+rVV10 single point with electric field gradients, 2 runs (20 atoms): 26 s (180 k-points) and 48 s (360 k-points) on 16 vCPUs (AMD EPYC).", "r²SCAN+rVV10 single point (20 atoms, 180 k-points): 45 s on 16 vCPUs (AMD EPYC).", "Together these used 32 vCPU-minutes."]}}